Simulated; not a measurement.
{"formula": "Fe4Pd4Pt", "space_group": "I4/mmm", "property": "magnetic ground state among collinear orders", "method": {"name": "r²SCAN", "program": "dft", "known_error": "On metals of V to Ni other than oxides and halides in our tests, it told rightly whether a magnet has a net moment or is an antiferromagnet in 82 of 96, made strong magnets' net moments 14% too large on average, and gave moments to 13 of 22 that have no magnetic order. Its competing phases and elements may have used any of our builds. Put on one zero, their energies agreed within 0.13 meV per atom in nine of ten, but about one magnetic run in fifty ended in another state."}, "notes": ["The moments are spins alone, and a site's is that within a sphere whose radius is about 0.4 of its atom's shortest bond.", "The values with spin–orbit coupling rest on a further run, with no atom moved and the spins started along c. All the others leave it out.", "Moments that are too large can reverse the polarisation's sign, as they do in iron.", "r²SCAN puts the magnetic metals Cr, Fe and Co too low in energy beside many of their compounds, so one that has been made can seem unstable, most of all where that element is among its competing phases.", "In our tests r²SCAN made most magnetic metals' net moments too large, a few by over half. A weak moment can be several times too large, and even a large one may not be real."], "caution": "Some of these results are doubtful; see the notes after them.", "values": {"magnetic_order": "ferromagnetic", "kind_of_order_is_decided_in_this_method": true, "net_moment_μB_per_formula_unit": 14.58, "magnetisation_T": 1.35, "site_moments_μB": {"Fe": 3.3, "Pd": 0.37, "Pt": 0.42}, "spin_polarisation_at_fermi_level_percent": -63, "with_spin_orbit": {"sizes_of_spin_moments_μB": {"Fe": 3.3, "Pd": 0.38, "Pt": 0.44}, "net_spin_moment_μB_per_formula_unit": 14.69}, "without_it_on_the_same_k_points": {"sizes_of_spin_moments_μB": {"Fe": 3.31, "Pd": 0.39, "Pt": 0.45}, "net_spin_moment_μB_per_formula_unit": 14.74}, "list_of_orders": [{"order": "parallel spins", "energy_meV_per_magnetic_atom": 0}, {"order": "spins opposed in none of the Fe–Fe pairs at 2.58 Å, none at 2.71 Å and half at 3.77 Å", "energy_meV_per_magnetic_atom": 30}, {"order": "spins opposed in none of the Fe–Fe pairs at 2.58 Å, none at 2.71 Å and all at 3.77 Å", "energy_meV_per_magnetic_atom": 79}, {"order": "spins opposed in none of the Fe–Fe pairs at 2.58 Å, half at 2.71 Å and none at 3.77 Å", "energy_meV_per_magnetic_atom": 100}, {"order": "spins opposed in all of the Fe–Fe pairs at 2.58 Å, half at 2.71 Å and half at 3.77 Å", "energy_meV_per_magnetic_atom": 187}]}, "structure": {"cell": {"a": 7.912, "c": 4.01}, "sites": [["Fe", "8i", 0.3375, 0, 0], ["Pd", "8h", 0.3291, 0.3291, 0], ["Pt", "2a", 0, 0, 0]], "relaxed_in": "r²SCAN", "starting_structure": "a calculated one from the Alexandria database"}, "ground_state": {"method": "r²SCAN", "program": "dft", "energy_above_hull_meV_per_atom": 65}, "notes_on_the_results": {"notes": ["By their coarse meshes of k-points, the list's energies can be several meV off.", "The polarisation is averaged over about 0.1 eV, and is negative since it favours the minority spin.", "This is the lowest state found from 14 collinear starts. The list's distances and energies, per Fe, are from rougher runs with fewer k-points, on the structure relaxed from parallel spins. With the two compared states relaxed and with the full k-points, the best other state lies 28 meV per Fe higher. The list leaves out further states, from +187 up."]}}